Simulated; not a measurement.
{"formula": "Eu2YTaO6", "space_group": "P2_1/c", "property": "magnetic ground state among collinear orders", "method": {"name": "r²SCAN", "program": "dft", "known_error": "On compounds whose moments are Eu's in our tests, it told rightly whether a magnet has a net moment or is an antiferromagnet in 40 of 65, gave a net moment to 25 of the 51 antiferromagnets, and gave moments to all 6 that have no magnetic order. Its competing phases and elements may have used any of our builds. Put on one zero, their energies agreed within 0.13 meV per atom in nine of ten, but about one magnetic run in fifty ended in another state."}, "notes": ["The moments are spins alone, and a site's is that within a sphere whose radius is about 0.4 of its atom's shortest bond.", "The values with spin–orbit coupling rest on a further run, with no atom moved and the spins started along c. All the others leave it out.", "r²SCAN can make the volume of a compound of divalent Eu 5% too small.", "r²SCAN puts europium's filled 4f states too high, so the real gap may be much wider than r²SCAN's.", "With spin–orbit coupling a gap in r²SCAN is usually too narrow, so it needn't be nearer the real one than the gap without."], "caution": "Some of these results are doubtful; see the notes after them.", "values": {"magnetic_order": "antiferromagnetic", "kind_of_order_is_decided_in_this_method": true, "net_moment_μB_per_formula_unit": 0.0, "site_moments_μB": {"Eu": [6.67, -6.67]}, "with_spin_orbit": {"sizes_of_spin_moments_μB": {"Eu": 6.64}}, "without_it_on_the_same_k_points": {"sizes_of_spin_moments_μB": {"Eu": 6.67}}, "list_of_orders": [{"order": "the ground state's order (spins opposed in all of the Eu–Eu pairs at 4.02 Å, all at 4.14 Å, none at 5.55 Å, none at 5.57 Å and none at 5.89 Å)", "energy_meV_per_magnetic_atom": -2.4}, {"order": "spins opposed in half of the Eu–Eu pairs at 4.02 Å, half at 4.14 Å, half at 5.55 Å, half at 5.57 Å and none at 5.89 Å", "energy_meV_per_magnetic_atom": -0.5}, {"order": "spins opposed in all of the Eu–Eu pairs at 4.02 Å, half at 4.14 Å, none at 5.55 Å, all at 5.57 Å and none at 5.89 Å", "energy_meV_per_magnetic_atom": -0.4}, {"order": "spins opposed in none of the Eu–Eu pairs at 4.02 Å, all at 4.14 Å, all at 5.55 Å, all at 5.57 Å and none at 5.89 Å", "energy_meV_per_magnetic_atom": -0.4}, {"order": "parallel spins", "energy_meV_per_magnetic_atom": 0}]}, "structure": {"cell": {"a": 5.759, "b": 5.888, "c": 10.001, "beta": 124.89}, "sites": [["Eu", "4e", 0.2625, 0.0464, 0.7497], ["Y", "2a", 0, 0, 0], ["Ta", "2d", 0.5, 0, 0.5], ["O", "4e", 0.1729, 0.029, 0.2658], ["O", "4e", 0.2702, 0.6947, 0.0472], ["O", "4e", 0.3613, 0.2235, 0.0522]], "relaxed_in": "r²SCAN", "starting_structure": "a guess, made by putting other elements into another crystal's structure, and relaxing or resizing it with learned potentials"}, "ground_state": {"method": "r²SCAN", "program": "dft", "energy_above_hull_meV_per_atom": 0}, "notes_on_the_results": {"notes": ["By their coarse meshes of k-points, the list's energies can be several meV off.", "Learned potentials relaxed some other structures of this formula and put them higher, and DFT didn't calculate them, so one may still be lower.", "Going by its formulas, the lowest mixture of competing phases holds more trivalent Eu than the crystal does. r²SCAN binds that ion too weakly, and so puts the crystal too low against that mixture.", "Spins are opposed in all of the Eu–Eu pairs at 4.02 Å and in all at 4.14 Å. The spins form alternating (011) layers, 2.4 Å apart. The pairs that O bridges at over 140° are Eu–O–Eu at 5.55 Å (159°) and 5.57 Å (160°), all parallel.", "This is the lowest state found from 13 collinear starts. The list's distances and energies, per Eu, are from rougher runs with fewer k-points, on the structure relaxed from parallel spins. With the full k-points, and relaxed only where that promised a gain, this state lies 2.3 meV per Eu below parallel spins. Relaxing this order promised next to no gain, so its structure is the one to which the parallel start relaxed. The list leaves out further states, from −0.2 up."]}}